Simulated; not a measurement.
{"formula": "CaVB4", "space_group": "P6/mmm", "property": "relaxed structure and formation energy", "method": {"name": "r²SCAN", "program": "dft", "known_error": "On magnetic metals in our tests, it missed measured formation enthalpies by 0.08 eV per atom and volumes by 2% on average. Its competing phases and elements may have used any of our builds. Put on one zero, their energies agreed within 0.13 meV per atom in nine of ten, but about one magnetic run in fifty ended in another state."}, "notes": ["A learned potential took the relaxation's first steps, and DFT finished it. No distortion of lower symmetry was looked for, except any that an order of spins or orbitals brings, so the crystal may be unstable against one.", "The hull is built from a list of measured and predicted phases of these elements, in the same method. Most of those were relaxed by a learned potential and then loosely by DFT, which in a few left the potential's cell as it was.", "In our tests the cohesive energies of 22 transition metals missed by 0.4 eV per atom on average, and a compound carries its elements' errors in proportion.", "The states at the Fermi level are averaged over about 0.1 eV.", "The formation energy is relative to fcc Ca, bcc V and α-rhombohedral B.", "Our list of phases has no other structure of this formula, so none was compared."], "caution": "Some of these results are doubtful; see the notes after them.", "structure": {"cell": {"a": 3.04, "c": 7.225}, "sites": [["Ca", "1a", 0, 0, 0], ["V", "1b", 0, 0, 0.5], ["B", "4h", "1/3", "2/3", 0.2899]], "relaxed_in": "r²SCAN", "before_relaxation": {"source": "a calculated one from the Open Quantum Materials Database", "space_group": "P6/mmm", "cell": {"a": 3.046, "c": 7.197}, "sites": [["Ca", "1a", 0, 0, 0], ["V", "1b", 0, 0, 0.5], ["B", "4h", "1/3", "2/3", 0.2891]]}}, "values": {"formation_energy_eV_per_atom": -0.521, "energy_above_hull_meV_per_atom": 81, "cohesive_energy_eV_per_atom": 5.77, "band_gap_eV": 0.0, "states_at_fermi_level_per_eV_per_atom": 0.39, "unenhanced_sommerfeld_coefficient_mJ_per_K2_per_mol_of_atoms": 0.92, "density_g_per_cm3": 3.86, "volume_Å3_per_atom": 9.64, "magnetic_order": "antiferromagnetic", "kind_of_order_is_decided_in_this_method": false, "net_moment_μB_per_formula_unit": 0.0, "dimensions_of_bonding": 3, "is_polar": false, "nearest_neighbours_Å": {"B–B": 1.76, "V–B": 2.32, "Ca–B": 2.73}, "neighbours": {"Ca": "12 B at 2.73 Å and 6 Ca at 3.04 Å", "V": "12 B at 2.32 Å and 6 V at 3.04 Å", "B": "3 B at 1.76 Å, 3 V at 2.32 Å and 3 Ca at 2.73 Å"}, "shortest_distances_of_other_pairs_Å": {"Ca–V": 3.61}, "lowest_mixture_of_other_formulas": [{"formula": "CaB4", "space_group": "P4/mbm", "share_of_atoms": 0.556, "formation_energy_eV_per_atom": -0.466, "structure_is_from": "the Materials Project"}, {"formula": "V3B4", "space_group": "P-4m2", "share_of_atoms": 0.389, "formation_energy_eV_per_atom": -0.882, "structure_is_from": "our own calculations"}, {"formula": "Ca", "share_of_atoms": 0.056}], "energy_above_that_mixture_meV_per_atom": 81}, "notes_on_the_results": {"notes": ["The magnetic order is undecided, since the lowest states are too close to rank with confidence. Only some starts reach its moments, and DFT often gives such a metal moments that the real one lacks, so this one's may not be real."]}, "run_times": {"relaxation_and_ground_state": ["The learned potential PET-OMat, first guess at the structure, which DFT may not use (6 atoms): 7 s on 4 vCPUs (Intel Xeon).", "r²SCAN single point, 9 runs: from 4 s (6 atoms, 720 k-points, light settings) to 15 s (12 atoms, 360 k-points, spin-polarised, light settings) on 4 vCPUs (AMD EPYC), summing to 64 s.", "r²SCAN single point, 2 runs (12 atoms, spin-polarised): 7 s (432 k-points, light settings) and 13 s (896 k-points) on 16 vCPUs (AMD EPYC).", "r²SCAN relaxation, 2 runs (6 atoms, 864 k-points, spin-polarised, 6 steps): 14 to 15 s each on 4 vCPUs (AMD EPYC).", "r²SCAN single point with band energies (12 atoms, 896 k-points, bands at 320 k-points, spin-polarised): 19 s on 16 vCPUs (AMD EPYC).", "Together these used 17 vCPU-minutes."]}}